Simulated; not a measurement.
{"formula": "Fe4Ru8GaSi3", "space_group": "R-3m", "property": "electric field gradients and quadrupole couplings", "method": {"name": "r²SCAN", "program": "dft", "known_error": "In our tests on 74 crystals, none a known magnet or with a U, 83 quadrupole couplings lay typically 10% from the measured ones, but small ones can be far off, and in four salts with nearly degenerate d orbitals Fe's Mössbauer splittings were mostly 1.6 to 3 times too large."}, "notes": ["The gradients are for atoms at rest. Vzz is the tensor's principal value of largest size. A coupling is the size of eQVzz/h, for the isotope's tabulated quadrupole moment Q (Stone, IAEA, INDC(NDS)-0833, 2021). A site's number counts its element's sites in the structure's order.", "The gradients are those of the magnetic state, whose order, uneven filling of the orbitals or slight distortion can give a site a gradient or an asymmetry that the structure's symmetry forbids. Where it makes a site's atoms differ, the largest is given. An NQR line leaves out the hyperfine field of that order, which would split it.", "The remaining notes are on the crystal's structure and ground state.", "r²SCAN can give a metal moments that are too large, or that the real one lacks, and can choose the wrong order."], "structure": {"cell": {"a": 4.166, "c": 40.827}, "sites": [["Fe", "6c", 0, 0, 0.1253], ["Fe", "6c", 0, 0, 0.3747], ["Ru", "6c", 0, 0, 0.0643], ["Ru", "6c", 0, 0, 0.1875], ["Ru", "6c", 0, 0, 0.3108], ["Ru", "6c", 0, 0, 0.438], ["Ga", "3a", 0, 0, 0], ["Si", "3b", 0, 0, 0.5], ["Si", "6c", 0, 0, 0.2496]], "relaxed_in": "r²SCAN", "starting_structure": "a calculated one, made by putting other elements into a structure from the Materials Project or the Crystallography Open Database and relaxing it with the learned potential PET-OMat"}, "values": {"sites": {"Fe1": {"Vzz_1e21_V_per_m2": -0.46, "asymmetry": 0.0}, "Fe2": {"Vzz_1e21_V_per_m2": 0.81, "asymmetry": 0.0}, "Ru1": {"Vzz_1e21_V_per_m2": 0.4, "asymmetry": 0.0, "isotope": "101Ru", "quadrupole_coupling_size_MHz": 4.42, "highest_NQR_line_MHz": 1.33}, "Ru2": {"Vzz_1e21_V_per_m2": -0.14, "asymmetry": 0.0, "isotope": "101Ru", "quadrupole_coupling_size_MHz": 1.5, "highest_NQR_line_MHz": 0.451}, "Ru3": {"Vzz_1e21_V_per_m2": -0.3, "asymmetry": 0.0, "isotope": "101Ru", "quadrupole_coupling_size_MHz": 3.32, "highest_NQR_line_MHz": 0.996}, "Ru4": {"Vzz_1e21_V_per_m2": 0.16, "asymmetry": 0.0, "isotope": "101Ru", "quadrupole_coupling_size_MHz": 1.81, "highest_NQR_line_MHz": 0.542}, "Ga": {"Vzz_1e21_V_per_m2": 1.03, "asymmetry": 0.0, "Vzz_axis": "along c (towards a neighbouring Ru)", "isotope": "69Ga", "quadrupole_coupling_size_MHz": 4.27, "highest_NQR_line_MHz": 2.13}, "Si1": {"Vzz_1e21_V_per_m2": -0.26, "asymmetry": 0.0}, "Si2": {"Vzz_1e21_V_per_m2": -0.33, "asymmetry": 0.0}}}, "ground_state": {"method": "r²SCAN", "program": "dft", "energy_above_hull_meV_per_atom": 0, "magnetic_order": "ferromagnetic"}, "notes_on_the_results": {"notes": ["By Löwdin's projections, Ga's p orbital along the axis of Vzz holds 0.85 electrons, and the two across it 0.85 each on average. These counts move charge from anions to cations, so they compare only between sites with like neighbours, and to about 0.03 electron. In our tests an imbalance of under 0.2 electron followed the gradient poorly.", "At Fe1, Fe2, Ru1, Ru2, Ru3, Ru4, Si1 and Si2, a coarser mesh of k-points may change the gradient by up to a quarter, or by 0.04 × 10²¹ V/m² where it is small."]}, "run_times": {"this_property": ["r²SCAN single point with electric field gradients, 2 runs (16 atoms, spin-polarised): 34 s (432 k-points) and 54 s (1,024 k-points) on 16 vCPUs (AMD EPYC).", "r²SCAN single point (16 atoms, 1,024 k-points, spin-polarised): 77 s on 16 vCPUs (AMD EPYC).", "Together these used 44 vCPU-minutes."]}}